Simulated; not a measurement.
{"fragment": "Si2H6", "formula": "Si2H6", "covered_by": "(EtCp)*, 3 in the cell, or 1.9 a nm²", "abbreviations": {"EtCp": "ethylcyclopentadienyl, C7H9"}, "face": "CoSi(100)", "about": "Part of a network of reactions for the thermal atomic layer deposition of CoSi on itself. The slab was cut from the crystal at rev-vdW-DF2's lattice (a = 4.419 Å), and is 7.5 Å thick, with its lowest 50% of atoms held and Co and Si outermost. In rev-vdW-DF2 it had the lowest surface energy, by only 1 to 3%, of 29 endings of 6 low-index faces that aren't polar, each in its smallest cell, at chemical potentials midway between those of the film's equilibria with its two neighbouring solids. In rev-vdW-DF2's tests of this slab with Cl, CO and an adatom, a finer k-mesh than the energies' moved an energy of adsorption by up to 0.008 eV (0.5%), a wider cell (where the site was the same) by 0.005 eV (0.3%), and more held layers by 0.01 eV (0.7%), where the percentages are of those energies' mean size. The clean slab has no moment in rev-vdW-DF2, but r²SCAN+rVV10 has a magnetic state that is 20 meV an atom lower, which isn't used.", "method": "Plane-wave PAW DFT in our DFT code. rev-vdW-DF2 made the structures and vibrations, from starts that learned potentials proposed, and r²SCAN+rVV10, optB88-vdW and RPBE are single points on those structures. optB88-vdW is close kin to rev-vdW-DF2, so their agreement shows little. RPBE has no dispersion, so it binds large fragments too weakly, to the slab and to each other. A star marks what is adsorbed. Energies are electronic, with no zero-point energy unless they say so. PET-MAD ran with D3 dispersion. The slab is Co64Si64, with its lowest 64 atoms held, in a cell of 1.56 nm² by 25 Å, with a dipole correction. Its k-mesh is 2×2 shifted for structures and 2×2 shifted for energies, which are extrapolated from a Gaussian smearing of 0.2 eV. Each energy had a search for lower electronic states. rev-vdW-DF2's also tested for a magnet, and the other methods have spin only where it found one. In a bond or a structure the slab's atoms are marked (s) and the layer's (l), and z is from the slab's highest atom under the layer alone. Atoms count as bonded within 1.22 times the sum of their covalent radii plus 0.1 Å, and hollows of different stacking aren't told apart. Wavenumbers are with the slab held still, so by the reduced mass the stretch of a bond to one of its atoms is too low, by up to about half where that atom is much the lighter. The layer is held still too, so the stretch of a heavy atom's bond to one of its light atoms can be several times too low. The layer's copies are spectators, and whatever the equation names is added to them. Every structure has that same count, which stay whole on the slab but are arranged anew, and its energy is taken against the layer alone, as its own search arranged it, which needn't be the lowest way. What is added can squeeze the spectators into the rest of a small cell, which can cost more than on a wide face at this coverage. Only a metal atom that is added, bare or in a complex, may bond to spectators, and not if one of its ligands is their like. Any other bond to one counts as another species, and so as another step. Whether such a layer would form, or last at a process's temperature, isn't tested here.", "the_layer_alone_in_rev-vdW-DF2": {"copies_by_their_bonds": {"C to 1 Co (×2); C to 1 Si": 3}}, "known_errors": ["Against 9 binding energies of H, O and small molecules on Ru, Rh and Ir, derived from measurements, the mean absolute error was 0.33 eV (29% of the mean size) in rev-vdW-DF2, 0.49 (43%) in r²SCAN+rVV10, 0.33 (29%) in optB88-vdW and 0.29 (25%) in RPBE. In rev-vdW-DF2, all of them were too strong. RPBE's error is mostly that of NH₃ and two alkanes, which it binds too weakly or not at all. In rev-vdW-DF2, 7 differences between them of over 0.2 eV (0.61 on average) were 25% off, and 100% had the right sign. So rev-vdW-DF2 missed our pass mark (0.2 eV and 25%, with differences under 50% off and 85% right in sign). Trends between faces are barely tested. No measured case had a halogen, a precursor or a large ligand, or was on Mo or a compound.", "That check is of clean faces. Among spectators only two values were checked, water's binding among O on Ru and CO's barrier to burning among O on Rh (with 0.44 of a layer, against the measured 0.5), and the mean absolute error was 0.18 eV (20% of the mean size) in rev-vdW-DF2, 0.33 (37%) in r²SCAN+rVV10, 0.18 (21%) in optB88-vdW and 0.27 (30%) in RPBE. These are too few for a pass.", "A lower arrangement may exist. A fragment that is no step's reactant has seldom had such a start.", "Of 161 random states and tops on covered faces, a search twice as long from another seed found one lower by over 0.1 eV for 29 (18%), by 1.12 eV at most, and only a higher one for 25. It found one for 1 of the 2 that had none.", "In 14 random cases with no spin in the narrower cells, VASP's r²SCAN+rVV10 gave the saddles' heights over their two ends within 0.008 eV of this program's on average (1.0% of their mean size), and 0.04 eV at worst."], "search": "The learned potential PET-MAD relaxed 56 starts, and then 32 changes to the lowest. The starts brought the free molecule down onto the layer or into a hole in it, or took its poses from the clean face, so a lower form may lie behind a barrier. Some were set aside, as it broke up (7 starts). Another learned potential relaxed the lowest again. DFT relaxed 5 of the proposed structures.", "reaction": "Si2H6(g) → Si2H6*", "its_energy_eV": {"covered": {"rev-vdW-DF2": -2.39, "r²SCAN+rVV10": -2.64, "optB88-vdW": -2.25, "RPBE": -1.16, "range": "1.48 eV, 70% of their mean size (0.39 eV without RPBE)", "signs": "agree"}}, "entrance": "PET-MAD pressed the molecule through the layer onto the slab and lifted it off in several ways, and DFT relaxed only the highest point of the lowest one or two, with the height of its centre held and springs that keep its bonds from stretching far, which can raise it. A point whose layer then moved by over 0.8 Å is passed over, so the easiest way in may be lower. It lay 6.2 Å from the slab, and at -0.09 eV against the free molecule in rev-vdW-DF2. So no clear barrier over the gas was seen, but the potential may hide one further in. The layer moved by up to 0.3 Å in that relaxation, so a point further in may lie higher.", "in_rev-vdW-DF2": {"bonded": "Si to 1 Co (×2); H to 1 Co (×2)", "bonds_to_the_slab_Å": {"Si1–Co(s)": [2.32], "H4–Co(s)": [1.51], "Si5–Co(s)": [2.3], "H8–Co(s)": [1.53]}, "own_bonds_Å": {"Si1–H2": 1.52, "Si1–H3": 1.5, "Si1–H4": 1.84, "Si1–Si5": 2.4, "Si5–H6": 1.51, "Si5–H7": 1.52, "Si5–H8": 1.81}, "bader_charge_e": -0.15, "bader_charges_e": {"Si1": 1.53, "H2": -0.65, "H3": -0.66, "H4": -0.29, "Si5": 1.53, "H6": -0.64, "H7": -0.65, "H8": -0.33}, "work_function_eV": {"the_layer_alone": 4.06, "with_it": 4.28}, "wavenumbers_cm-1": "107 143 153 235 240 357 380 416 441 465 600 631 677 725 776 882 899 908 1802 1870 1968 2007 2049 2083", "to_the_nearest_spectators_Å": ["H8–H(l) 2.27", "H4–H(l) 2.36", "Si1–H(l) 2.93"], "structure_Å": "Si1 0.00 0.00 1.98; H2 -0.87 0.11 3.22; H3 1.03 -1.02 2.39; H4 -1.37 -1.05 1.32; Si5 1.16 2.10 2.01; H6 2.00 2.05 3.27; H7 0.08 3.10 2.38; H8 2.44 3.19 1.33; Co(s) -0.98 -0.53 -0.05; Co(s) 2.06 2.62 -0.04; H(l) 4.16 4.47 2.08; H(l) -2.53 -2.57 2.70; H(l) -2.87 0.07 2.55"}, "notes": ["So that value says nothing of the layer's effect, and isn't given."], "doubts": ["Some of these results are doubtful; see the notes after them."], "notes_on_the_results": {"doubts": ["On PET-MAD 7 of 56 starts of Si2H6* broke up, so it may split where it reaches the slab, as most of those starts put it in a ready hole in the layer. Its state is only the lowest that stayed whole."]}, "run_times": ["a search for a fragment's layers with the learned potential PET-MAD (288 atoms): 15,707 s on 16 vCPUs (AMD EPYC).", "anneals by molecular dynamics, and relaxations with a learned potential, and not DFT (176 atoms): 137 s on one shared H100.", "relaxations with a learned potential, and not DFT, 2 runs (176 to 184 atoms): 2 to 4 s each on one shared H100.", "rev-vdW-DF2 relaxation of a slab in our DFT code, 9 runs (176 to 184 atoms): 237 to 675 s each on 16 vCPUs (AMD EPYC, Intel Xeon).", "rev-vdW-DF2 single point on a slab in our DFT code, with a search for lower electronic states, 8 runs (176 to 184 atoms): 99 to 4,857 s each on 16 vCPUs (AMD EPYC, Intel Xeon).", "a search for a fragment's poses with the learned potential PET-MAD (136 atoms): 817 s on 16 vCPUs (AMD EPYC).", "a search for a fragment's poses among spectators with the learned potential PET-MAD (184 atoms): 2,970 s on 16 vCPUs (Intel Xeon).", "r²SCAN+rVV10 single point on a slab in our DFT code, with a search for lower electronic states, 4 runs (176 to 184 atoms): 232 to 335 s each on 16 vCPUs (AMD EPYC, Intel Xeon).", "optB88-vdW single point on a slab in our DFT code, with a search for lower electronic states, 4 runs (176 to 184 atoms): 49 to 114 s each on 16 vCPUs (AMD EPYC, Intel Xeon).", "RPBE single point on a slab in our DFT code, with a search for lower electronic states, 4 runs (176 to 184 atoms): 51 to 137 s each on 16 vCPUs (AMD EPYC, Intel Xeon).", "rev-vdW-DF2 force constants of an adsorbate by finite differences in our DFT code, 2 runs (184 atoms): 678 to 962 s each on 16 vCPUs (AMD EPYC, Intel Xeon).", "rev-vdW-DF2 relaxation with a molecule's height held in our DFT code, with the learned potential PET-MAD choosing the steps, 2 runs (184 atoms): 152 to 325 s each on 16 vCPUs (AMD EPYC, Intel Xeon)."]}